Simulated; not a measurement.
{"material": "amorphous SiO₂/largely crystalline HfO₂ with an oxide layer of 75% Nb and 25% Ac", "family": "dipole layers between amorphous silica and largely crystalline hafnia", "design": {"dopant": "Ac", "codopant": "Nb", "share": 75}, "added_cations_1e14_per_cm2": {"Ac": 1.81, "Nb": 5.44}, "method": "Learned potentials made this structure. NEP89 quenched the two films, and PET-MAD relaxed them, and then, with every mass set to 25 u, melted the middle of the stack at 5000 K, held it at 3200 K for 4.5 ps, cooled it to 1400 K in 9 ps and then to 100 K, and relaxed it. r²SCAN at 500 eV (PAW, Γ point, dipole correction) then relaxed it for up to 12 steps, towards 0.12 eV/Å. Atoms tagged 0 stayed where the potentials put them, and those tagged 2 moved as one body. The undoped stacks' and crystalline oxides' values were calculated beforehand in the DFT code, with the same PAW files. A threshold shift is the vacuum step of a blank, which is the same stack with a layer of HfO₂, less this stack's.", "check_against_measurements": "This method missed its check: for six elements, differences between mean shifts were 0.32 V off, where 0.25 was allowed and predicting no change gives 0.44. That supports a large change's direction, and not its size. The other quantities are unchecked. No measured shift was compared for Ac. No measured shift was compared for Nb.", "limits": "There is no silicon channel, gate metal or fixed charge, and the layer was put at the interface by hand. The potentials have no explicit long-range electrostatics. PET-MAD's energies favour large dipoles more than r²SCAN's do, so it probably exaggerates differences between layers. The slab's free faces can set its gap. The melt's height is fixed by an assumed volume for each oxide, which the added thickness mostly repeats.", "note": "This is one small glass. Its step scatters from glass to glass by 0.6 to 1.2 V, depending on the layer, so only the mean of many is a prediction. A state's shares are as the DFT code divides it among the atoms, and another division would give other shares.", "zero_of_the_shifts": "The blank only adds HfO₂ to HfO₂, which should shift nothing, yet its vacuum step lies 0.26 ± 0.05 V from that of the stack with no layer, for an unknown cause. So the zero of these shifts is unsure by about that much, and those from the blank were mostly more negative than the measured ones. This layer's mean shift is negative from the blank and positive from the stack with no layer, so the calculation doesn't show which way it moves a threshold.", "threshold_shift_of_all_cells_V": {"mean": -0.181, "standard_error": 0.074, "cells": 128, "mean_from_the_stack_with_no_layer": 0.084}, "r2SCAN": {"vacuum_step_hafnia_less_silica_eV": -0.945, "slab_gap_eV": 2.925, "highest_filled_state_shares": {"Si": 0.0, "O": 0.95, "Hf": 0.04, "Nb": 0.0, "Ac": 0.02}, "lowest_empty_state_shares": {"Si": 0.02, "O": 0.32, "Hf": 0.01, "Nb": 0.65, "Ac": 0.0}, "threshold_shift_V": -0.839, "largest_force_left_eV_per_angstrom": 0.114, "dopants": {"Ac": {"effective_coordination_number": 6.56, "oxygen_bond_angstrom": 2.569, "share_of_its_oxygens_on_Si": 0.33, "share_of_its_oxygens_on_Hf": 0.73}, "Nb": {"effective_coordination_number": 4.67, "oxygen_bond_angstrom": 1.908, "share_of_its_oxygens_on_Si": 0.37, "share_of_its_oxygens_on_Hf": 0.48}}, "Si_O_Si_bridges": 41, "oxygens_on_one_Si": 14, "O_O_bonds": 0}, "structure_from_the_learned_potentials": {"cell_angstrom": [10.5, 10.5, 30.0], "elements": "Si Si Si O O Si O Si O O O O O Si O Si O Si O O O Si O O Si O O O O O Si Si Si O Si Si O Si O O O O Si O Si O O O O O Si Si O O O Si Si O O O Si O O Si O O O O O O O O O O Hf O Hf Hf Hf O O Hf O O O O O O Hf Hf O Hf Hf O O Hf Hf O O Hf Hf Hf O O O Hf O Hf O Hf Hf O O O O O Hf O O Hf O O O O O O O O O O Hf O O O O O Hf O O Hf O O O Hf O O O Nb O O Ac O O Nb O O O O Nb O O Ac Nb O O O Nb O Nb O", "tags": "01111111100001010101110111110010001100111110011111000000000100001001011121112222112112211221212212122121211122121112112211112121121122212122222111111111111111111111111111", "positions_angstrom": [[6.223, 4.49, 6.611], [6.279, 4.58, 9.704], [8.344, 2.945, 10.826], [0.781, 3.054, 13.451], [5.974, 7.236, 12.369], [1.056, 5.506, 11.15], [0.944, 4.716, 9.731], [9.91, 3.891, 13.097], [10.281, 5.093, 12.078], [4.187, 0.811, 5.96], [7.568, 8.087, 6.062], [6.368, 3.982, 8.139], [7.666, 4.291, 5.863], [9.55, 7.684, 15.106], [9.73, 7.758, 7.543], [5.541, 2.205, 11.196], [4.166, 2.169, 8.154], [4.939, 3.008, 14.168], [9.373, 4.705, 7.797], [8.928, 2.856, 12.328], [2.588, 5.839, 19.136], [2.945, 9.802, 12.708], [4.89, 8.663, 6.415], [5.489, 8.391, 15.75], [9.083, 8.391, 12.176], [6.008, 6.147, 10.071], [8.263, 7.374, 11.19], [3.278, 4.531, 16.992], [3.679, 10.112, 8.254], [10.27, 10.38, 7.271], [6.908, 9.454, 9.037], [9.988, 9.17, 8.284], [6.169, 7.696, 6.871], [6.127, 0.39, 8.436], [6.648, 7.41, 10.906], [2.754, 5.291, 13.653], [9.416, 6.224, 5.513], [9.2, 7.764, 6.008], [9.554, 2.88, 9.78], [2.36, 5.24, 12.062], [7.688, 4.381, 10.478], [10.288, 9.099, 11.331], [1.119, 8.619, 10.516], [8.571, 9.499, 8.962], [10.389, 3.931, 8.81], [8.585, 8.968, 15.466], [6.385, 9.01, 10.528], [7.113, 1.866, 10.824], [1.094, 7.026, 10.649], [6.352, 6.194, 14.752], [9.216, 4.729, 6.167], [3.746, 9.859, 6.634], [6.428, 7.874, 8.494], [5.076, 3.48, 6.005], [2.205, 9.547, 6.093], [0.645, 10.102, 5.937], [0.906, 2.618, 6.268], [0.977, 9.071, 8.905], [0.717, 1.18, 5.465], [5.205, 3.64, 10.497], [3.995, 2.358, 6.534], [5.842, 6.102, 6.572], [2.51, 2.918, 6.142], [4.596, 0.791, 8.917], [4.603, 1.053, 10.508], [0.59, 2.769, 7.888], [10.373, 3.712, 5.591], [2.435, 9.172, 11.295], [10.183, 8.895, 5.242], [8.917, 6.389, 15.822], [5.293, 2.236, 12.781], [1.581, 5.294, 14.697], [9.728, 4.651, 22.936], [9.93, 0.71, 19.125], [8.194, 4.556, 19.174], [1.008, 3.25, 17.02], [0.979, 0.516, 23.229], [6.228, 8.424, 24.325], [2.724, 3.178, 24.328], [6.228, 9.898, 22.936], [8.917, 1.24, 16.064], [9.482, 1.999, 20.603], [6.227, 1.926, 22.743], [1.187, 0.55, 21.071], [2.628, 8.856, 19.442], [4.476, 1.881, 24.701], [0.978, 1.886, 24.701], [4.763, 0.875, 21.078], [5.916, 2.666, 20.731], [9.727, 3.18, 24.328], [2.729, 9.901, 22.942], [9.535, 7.19, 20.594], [6.224, 3.177, 24.327], [10.492, 8.772, 19.908], [0.978, 7.134, 24.701], [9.731, 8.429, 24.33], [4.281, 4.825, 18.753], [2.728, 1.928, 22.742], [6.694, 0.558, 14.701], [4.477, 0.514, 23.227], [4.475, 5.763, 23.221], [2.956, 2.525, 16.938], [6.231, 7.175, 22.739], [4.381, 6.013, 21.1], [7.973, 1.882, 24.699], [1.978, 9.341, 16.052], [7.472, 4.438, 17.173], [2.395, 2.277, 20.638], [7.978, 7.131, 24.694], [0.977, 5.768, 23.225], [6.348, 10.07, 20.288], [0.974, 4.328, 24.754], [4.621, 2.794, 18.025], [6.598, 1.495, 19.327], [4.185, 2.115, 15.306], [4.476, 4.322, 24.749], [10.355, 1.658, 17.39], [2.93, 7.736, 16.827], [9.734, 1.93, 22.744], [2.728, 8.427, 24.328], [6.183, 4.669, 19.581], [7.96, 3.29, 20.817], [7.953, 5.92, 21.061], [5.136, 6.886, 18.507], [7.976, 4.324, 24.75], [7.639, 8.357, 20.27], [9.73, 9.901, 22.941], [8.009, 0.533, 21.192], [0.698, 3.148, 20.705], [6.227, 4.648, 22.936], [2.761, 7.171, 20.6], [8.139, 9.548, 12.816], [4.479, 7.129, 24.694], [2.726, 7.178, 22.741], [9.738, 7.18, 22.742], [0.487, 7.916, 15.779], [7.976, 5.763, 23.223], [0.763, 10.097, 17.451], [2.724, 4.65, 22.939], [7.977, 0.513, 23.228], [4.48, 9.571, 24.753], [7.976, 9.573, 24.753], [0.98, 9.576, 24.758], [6.133, 6.958, 20.506], [2.669, 0.928, 12.591], [9.64, 7.573, 13.48], [4.382, 9.262, 13.201], [1.27, 1.289, 13.844], [9.537, 6.021, 18.952], [10.116, 0.609, 13.602], [6.334, 1.523, 16.963], [6.347, 3.479, 14.875], [3.957, 4.224, 13.805], [8.369, 0.047, 14.48], [1.585, 1.162, 15.691], [1.935, 9.593, 14.005], [9.276, 2.987, 18.59], [3.576, 6.74, 13.911], [1.16, 10.052, 19.372], [4.001, 3.483, 20.412], [5.009, 8.578, 20.704], [1.124, 5.715, 17.018], [5.155, 7.625, 13.976], [3.68, 10.164, 16.875], [2.161, 1.49, 18.742], [0.936, 6.448, 21.114], [4.659, 8.534, 17.402], [9.083, 4.256, 14.425], [7.58, 4.965, 15.404], [5.911, 9.685, 18.291]]}, "structure_after_r2SCAN": {"cell_angstrom": [10.5, 10.5, 30.0], "elements": "Si Si Si O O Si O Si O O O O O Si O Si O Si O O O Si O O Si O O O O O Si Si Si O Si Si O Si O O O O Si O Si O O O O O Si Si O O O Si Si O O O Si O O Si O O O O O O O O O O Hf O Hf Hf Hf O O Hf O O O O O O Hf Hf O Hf Hf O O Hf Hf O O Hf Hf Hf O O O Hf O Hf O Hf Hf O O O O O Hf O O Hf O O O O O O O O O O Hf O O O O O Hf O O Hf O O O Hf O O O Nb O O Ac O O Nb O O O O Nb O O Ac Nb O O O Nb O Nb O", "tags": "01111111100001010101110111110010001100111110011111000000000100001001011121112222112112211221212212122121211122121112112211112121121122212122222111111111111111111111111111", "positions_angstrom": [[6.223, 4.49, 6.611], [6.253, 4.599, 9.692], [8.32, 2.982, 10.823], [0.747, 3.11, 13.401], [5.951, 7.258, 12.326], [1.04, 5.531, 11.109], [0.957, 4.717, 9.702], [9.884, 3.961, 13.077], [10.253, 5.13, 12.019], [4.187, 0.811, 5.96], [7.568, 8.087, 6.062], [6.368, 3.982, 8.139], [7.666, 4.291, 5.863], [9.452, 7.794, 15.03], [9.73, 7.758, 7.543], [5.512, 2.236, 11.175], [4.166, 2.169, 8.154], [4.887, 3.103, 14.118], [9.373, 4.705, 7.797], [8.889, 2.914, 12.328], [2.451, 5.958, 19.034], [2.943, 9.866, 12.632], [4.89, 8.663, 6.415], [5.413, 8.47, 15.683], [9.033, 8.446, 12.104], [5.96, 6.159, 10.042], [8.235, 7.416, 11.105], [3.157, 4.618, 16.905], [3.679, 10.112, 8.254], [10.27, 10.38, 7.271], [6.906, 9.465, 9.033], [9.988, 9.17, 8.284], [6.169, 7.696, 6.871], [6.127, 0.39, 8.436], [6.614, 7.429, 10.865], [2.721, 5.392, 13.589], [9.416, 6.224, 5.513], [9.2, 7.764, 6.008], [9.54, 2.905, 9.786], [2.359, 5.295, 11.995], [7.659, 4.413, 10.473], [10.277, 9.128, 11.299], [1.107, 8.631, 10.505], [8.571, 9.499, 8.962], [10.389, 3.931, 8.81], [8.483, 9.077, 15.348], [6.343, 9.035, 10.503], [7.089, 1.904, 10.818], [1.042, 7.042, 10.601], [6.291, 6.28, 14.697], [9.216, 4.729, 6.167], [3.746, 9.859, 6.634], [6.428, 7.874, 8.494], [5.076, 3.48, 6.005], [2.205, 9.547, 6.093], [0.645, 10.102, 5.937], [0.906, 2.618, 6.268], [0.977, 9.071, 8.905], [0.717, 1.18, 5.465], [5.17, 3.658, 10.458], [3.995, 2.358, 6.534], [5.842, 6.102, 6.572], [2.51, 2.918, 6.142], [4.596, 0.791, 8.917], [4.599, 1.058, 10.5], [0.59, 2.769, 7.888], [10.373, 3.712, 5.591], [2.439, 9.165, 11.252], [10.183, 8.895, 5.242], [8.828, 6.505, 15.769], [5.226, 2.311, 12.744], [1.499, 5.391, 14.573], [9.564, 4.753, 22.834], [9.793, 0.789, 19.027], [8.053, 4.644, 19.095], [0.878, 3.322, 16.909], [0.815, 0.618, 23.127], [6.064, 8.526, 24.224], [2.56, 3.28, 24.226], [6.064, 10.0, 22.835], [8.816, 1.324, 15.941], [9.317, 2.079, 20.496], [6.063, 2.028, 22.641], [1.044, 0.626, 20.978], [2.468, 8.95, 19.331], [4.312, 1.983, 24.599], [0.814, 1.988, 24.599], [4.591, 0.981, 20.984], [5.755, 2.767, 20.627], [9.563, 3.282, 24.226], [2.565, 10.003, 22.841], [9.389, 7.281, 20.49], [6.06, 3.278, 24.226], [10.332, 8.858, 19.787], [0.814, 7.236, 24.6], [9.567, 8.531, 24.228], [4.137, 4.917, 18.671], [2.564, 2.03, 22.641], [6.601, 0.636, 14.553], [4.313, 0.616, 23.126], [4.311, 5.864, 23.12], [2.842, 2.625, 16.85], [6.067, 7.276, 22.637], [4.226, 6.112, 21.002], [7.809, 1.983, 24.598], [1.901, 9.443, 15.972], [7.347, 4.58, 17.113], [2.245, 2.359, 20.542], [7.814, 7.233, 24.593], [0.813, 5.869, 23.124], [6.197, 10.158, 20.2], [0.81, 4.43, 24.653], [4.493, 2.877, 17.953], [6.447, 1.577, 19.253], [4.107, 2.217, 15.238], [4.312, 4.424, 24.647], [10.22, 1.758, 17.292], [2.841, 7.838, 16.732], [9.57, 2.032, 22.643], [2.564, 8.528, 24.226], [6.034, 4.754, 19.498], [7.806, 3.375, 20.732], [7.8, 6.011, 20.964], [5.016, 6.969, 18.417], [7.812, 4.426, 24.649], [7.482, 8.452, 20.191], [9.566, 10.003, 22.84], [7.861, 0.621, 21.096], [0.545, 3.222, 20.583], [6.063, 4.75, 22.834], [2.606, 7.273, 20.499], [8.092, 9.623, 12.696], [4.315, 7.231, 24.593], [2.562, 7.28, 22.639], [9.574, 7.282, 22.64], [0.397, 8.048, 15.674], [7.812, 5.865, 23.122], [0.65, 10.203, 17.342], [2.56, 4.752, 22.838], [7.813, 0.614, 23.126], [4.316, 9.673, 24.651], [7.812, 9.675, 24.652], [0.816, 9.678, 24.656], [5.984, 7.05, 20.414], [2.636, 0.976, 12.473], [9.541, 7.613, 13.412], [4.394, 9.352, 13.106], [1.237, 1.338, 13.737], [9.405, 6.096, 18.872], [10.098, 0.636, 13.512], [6.204, 1.554, 16.873], [6.297, 3.564, 14.808], [3.932, 4.34, 13.764], [8.28, 0.153, 14.348], [1.536, 1.225, 15.584], [1.942, 9.658, 13.927], [9.092, 3.044, 18.49], [3.516, 6.851, 13.842], [1.003, 10.152, 19.268], [3.826, 3.584, 20.318], [4.844, 8.671, 20.589], [0.995, 5.819, 16.922], [5.111, 7.718, 13.91], [3.611, 10.262, 16.806], [2.022, 1.581, 18.648], [0.784, 6.546, 21.024], [4.554, 8.619, 17.326], [9.045, 4.356, 14.387], [7.516, 5.059, 15.347], [5.831, 9.759, 18.2]]}, "run_times": ["melt and quench of 2 cells with the learned potential PET-MAD, 64 runs (170 atoms): 3,037 to 6,193 s each on 4 vCPUs (AMD EPYC, Intel Xeon).", "r²SCAN relaxation, 128 runs (170 atoms): 350 to 2,711 s each on 16 vCPUs (AMD EPYC, Intel Xeon).", "HSE06 single point, 4 runs (170 atoms): 1,071 to 3,193 s each on 16 vCPUs (AMD EPYC, Intel Xeon)."]}